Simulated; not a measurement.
{"formula": "Ag3ZnF6", "space_group": "P2_1/c", "property": "band gap", "method": {"name": "HSE06, without phonons or spin–orbit coupling", "program": "dft", "known_error": "We have no test on such magnets, and in our tests on 44 magnetic insulators of 3d metals HSE06 missed the measured gap by 0.7 eV on average."}, "notes": ["Whether the gap is direct is judged in the zone of the magnetic cell, which is twice as large as the crystal's primitive cell and folds its bands.", "The remaining notes are on the crystal's structure and ground state.", "r²SCAN can choose the wrong magnetic order, or give one to a crystal that really has none."], "values": {"band_gap_eV": 1.65, "gap_type": "direct", "least_direct_gap_eV": 1.65, "sizes_of_the_largest_moments_within_atomic_spheres_μB": {"Ag": 0.61}}, "structure": {"cell": {"a": 5.454, "b": 5.71, "c": 10.047, "beta": 119.99}, "sites": [["Ag", "2a", 0, 0, 0], ["Ag", "4e", 0.2711, 0.0609, 0.7555], ["Zn", "2d", 0.5, 0, 0.5], ["F", "4e", 0.1838, 0.035, 0.2884], ["F", "4e", 0.2596, 0.6974, 0.0635], ["F", "4e", 0.373, 0.203, 0.0629]], "relaxed_in": "r²SCAN", "starting_structure": "a calculated one from the Alexandria database"}, "ground_state": {"method": "r²SCAN", "program": "dft", "energy_above_hull_meV_per_atom": 15, "band_gap_eV": 0.41, "magnetic_order": "antiferromagnetic"}, "run_times": {"this_property": ["HSE06 single point with band energies (40 atoms, 16 k-points, bands at 4 k-points, spin-polarised): 2.6 min on 32 vCPUs (AMD EPYC)."]}}